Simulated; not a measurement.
{"formula": "RbMgRhF6", "space_group": "Imma", "property": "effective masses", "method": {"name": "r²SCAN without spin–orbit coupling or phonons, as the bare bands' conductivity masses, averaged over each edge's carriers at 300 K", "program": "The DFT code and BoltzTraP2 26.3.1"}, "notes": ["A carrier's mass is the harmonic mean over directions.", "The distance to the next band is the least at one k-point, among the states within 0.1 eV of the edge.", "Values are capped at 50 mₑ. A heavier mass is only rough, and the interpolation's noise can make it far too light.", "Coordinates of k are in the reciprocal axes of the conventional cell.", "The remaining notes are on the crystal's structure and ground state.", "In our tests on compounds of Rh, Ir, Pd, Pt or Au with oxygen or a halogen, the gap in r²SCAN was typically 30 to 50% narrower than HSE06's, which may itself be too wide."], "caution": "Some of these results are doubtful; see the notes after them.", "values": {"electron_mass_mₑ": 3.2, "electron_masses_by_direction_mₑ": {"along a": 1.1, "along b": 37, "along c": 41}, "electron_density_of_states_mass_mₑ": 6.4, "effective_density_of_conduction_states_at_300_K_per_cm3": 4.1e+20, "conduction_bottom_at": "Γ", "distance_to_the_next_conduction_band_eV": 0.82, "hole_mass_mₑ": 5.6, "hole_masses_by_direction_mₑ": {"along a": 2.0, "along c": 41, "along b": "over 50"}, "hole_density_of_states_mass_mₑ": 8.3, "effective_density_of_valence_states_at_300_K_per_cm3": 5.9e+20, "valence_top_at": "zone-boundary point k = (0, 0, 1)", "distance_to_the_next_valence_band_eV": 0.03}, "structure": {"cell": {"a": 7.206, "b": 7.247, "c": 10.395}, "sites": [["Rb", "4e", 0, 0.25, 0.6558], ["Mg", "4a", 0, 0, 0], ["Rh", "4c", 0.25, 0.25, 0.25], ["F", "4e", 0, 0.25, 0.3308], ["F", "4e", 0, 0.25, 0.9394], ["F", "16j", 0.1984, 0.0464, 0.1293]], "relaxed_in": "r²SCAN", "starting_structure": "a calculated one from the Alexandria database"}, "ground_state": {"method": "r²SCAN", "program": "dft", "energy_above_hull_meV_per_atom": 0, "magnetic_order": "none"}, "notes_on_the_results": {"notes": ["Holes, whose edge lies at the zone-boundary point k = (0, 0, 1): 2.02 mₑ along a, 41.1 along c and 52 along b, with a harmonic mean of 5.58. Their density-of-states mass, with all bands and valleys, is 8.25 mₑ. At the edge's own wavevector, the next band lies 0.18 eV lower. Among the states within 0.1 eV of the edge, that vertical distance falls to about 0.03 eV.", "The gap of these bands, 1.87 eV, is well under HSE06's with spin–orbit coupling, 3.70, but HSE06 can overstate the gaps of such compounds, so either may be the nearer."], "on_the_method": {"known_error": "We have no test on bands as narrow as its electrons' and holes', whose masses depend strongly on the functional, and whose real carriers often hop as small polarons."}}, "run_times": {"this_property": ["r²SCAN single point with band energies, 5 runs (18 atoms, 48 k-points): from 7 s (bands at 40 k-points) to 26 s (bands at 320 k-points) on 16 vCPUs, summing to 81 s.", "BoltzTraP2, band interpolation and Boltzmann transport (18 atoms, 7 bands, 511 irreducible k-points): 6 s on 4 vCPUs (Intel Xeon).", "Together these used 22 vCPU-minutes."]}}